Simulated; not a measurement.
{"formula": "GaNbO4", "space_group": "C2/m", "property": "Bader charges", "method": {"name": "r²SCAN, with Bader's analysis of the density", "program": "our DFT code", "known_error": "In our tests on over 100 crystals, our DFT code's and VASP's mean charges of an element differed by 0.01 e in the median, and by about 0.3 e at most, in perchlorates, where our DFT code's match a calculation with all the electrons."}, "notes": ["Sites are numbered by element in the order of the structure's list, and are given only where an element's atoms differ by 0.05 e or more.", "A Bader charge is not an oxidation state: in a salt it's usually smaller, and in an alloy it also counts how the atoms share the space.", "Our own script averages the atoms' charges, and gives any maximum of the density on a bond between two like atoms of a non-metal or metalloid to those atoms.", "The remaining notes are on the crystal's structure and ground state.", "In a wide-gap oxide of Ti, V, Nb, Ta, Mo or W, the gap in r²SCAN is typically 0 to 15% below the measured edge of absorption, by our tests."], "structure": {"cell": {"a": 12.491, "b": 3.795, "c": 6.622, "beta": 107.9}, "sites": [["Ga", "4i", 0.1976, 0, 0.316], ["Nb", "4i", 0.1035, 0, 0.7323], ["O", "4i", 0.0543, 0, 0.3649], ["O", "4i", 0.1379, 0, 0.0162], ["O", "4i", 0.259, 0, 0.6454], ["O", "4i", 0.3621, 0, 0.2979]], "relaxed_in": "r²SCAN", "starting_structure": "a measured one from the Crystallography Open Database"}, "values": {"mean_charges_e": {"Ga": 2.05, "Nb": 2.86, "O": -1.23}, "charges_of_unlike_sites_e": {"O1": -1.23, "O2": -1.13, "O3": -1.31, "O4": -1.24}, "mean_basin_volumes_Å3": {"Ga": 7.1, "Nb": 9.6, "O": 14.2}}, "ground_state": {"method": "r²SCAN", "program": "our DFT code", "energy_above_hull_meV_per_atom": 0, "magnetic_order": "none"}, "notes_on_the_results": {"notes": ["The remaining notes are on the crystal's structure and ground state.", "The crystal's relaxation began in space group C2 with 12 atoms in the primitive cell, and ended within 0.03 Å of the higher symmetry of space group C2/m."]}, "run_times": {"this_property": ["Our DFT code, r²SCAN single point with Bader charges (12 atoms, 270 k-points): 13 s on 4 vCPUs (AMD EPYC)."]}}